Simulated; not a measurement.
{"formula": "TiNiZn", "space_group": "Cmcm", "property": "plasma frequency and Fermi velocity", "method": {"name": "r²SCAN", "program": "The DFT code and BoltzTraP2 26.3.1", "known_error": "In our tests on 28 metals, its plasma frequencies missed the measured ones by 13% in the median and were mostly too high, most of all in the magnets Fe and FeSn, at 1.7 and 2.6 times the measured."}, "notes": ["BoltzTraP2 interpolated the bands from 2948 irreducible k-points. The sums over the Fermi surface are at 300 K, without spin–orbit coupling. The plasma frequency is Drude's, unscreened. All electrons are taken to have one mean free path λ, which isn't calculated. Correlations that make electrons heavier are left out."], "values": {"plasma_frequency_eV": 2.95, "rms_fermi_velocity_1e5_m_per_s": 2.95, "resistivity_times_mean_free_path_1e-16_ohm_m2": 18.9, "lowest_plasma_frequency_eV": 2.78, "highest_plasma_frequency_eV": 3.08, "resistivity_times_mean_free_path_along_best_axis_1e-16_ohm_m2": 17.8, "resistivity_times_mean_free_path_along_worst_axis_1e-16_ohm_m2": 21.4}, "structure": {"cell": {"a": 4.077, "b": 7.911, "c": 4.974}, "sites": [["Ti", "4c", 0, 0.3074, 0.25], ["Ni", "4c", 0, 0.6209, 0.25], ["Zn", "4a", 0, 0, 0]], "relaxed_in": "r²SCAN", "starting_structure": "a calculated one from the Alexandria database"}, "ground_state": {"method": "r²SCAN", "program": "dft", "energy_above_hull_meV_per_atom": 0, "magnetic_order": "none"}, "notes_on_the_results": {"notes": ["The plasma frequency is 3.08 eV along c, 2.98 along b and 2.78 along a, with a root mean square of 2.95. On their own k-mesh, these sums have 0.51 states per eV and atom at the Fermi level.", "The resistivity times λ is 17.8 × 10⁻¹⁶ Ω m² along c, 17.9 along b and 21.4 along a, with a harmonic mean of 18.9."]}, "run_times": {"this_property": ["r²SCAN single point with band energies, 4 runs (6 atoms, 576 k-points): from 13 s (bands at 177 k-points) to 23 s (bands at 320 k-points) on 4 vCPUs (AMD EPYC), summing to 74 s.", "r²SCAN single point with band energies, 4 runs (6 atoms, 576 k-points): from 13 s (bands at 490 k-points) to 18 s (bands at 1,111 k-points) on 16 vCPUs, summing to 57 s.", "BoltzTraP2, band interpolation and Boltzmann transport, 4 runs (6 atoms, 4 bands): from 4 s (177 irreducible k-points) to 42 s (2,948 irreducible k-points) on 4 vCPUs (AMD EPYC), summing to 58 s.", "Together these used 24 vCPU-minutes."]}}